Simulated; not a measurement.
{"formula": "CsIr(PO4)2", "space_group": "C2/m", "property": "refractive index and optical absorption", "method": {"name": "r²SCAN by independent particles, moved to HSE06's gap, without excitons, local fields, phonons or spin–orbit coupling", "program": "The DFT code (and the DFT code for the ground state's spin–orbit coupling)", "known_error": "We have no test on magnets, and in our tests on 54 other crystals with direct gaps over 1.2 eV, it missed the refractive index measured below the gap by 3% on average."}, "notes": ["Spin–orbit coupling, which is left out, may change the gap and this spectrum.", "The onsets share the error of HSE06's gap. In our one test on a magnet of a 4d or 5d metal HSE06's gap was about 2 eV wider than the measured one, and in 44 magnetic insulators of 3d metals it missed by 0.7 eV on average.", "The remaining notes are on the crystal's structure and ground state.", "The ground state's two gaps alone don't show whether spin–orbit coupling has inverted the bands.", "With spin–orbit coupling a gap in r²SCAN is usually too narrow, unless the bands are inverted, so it needn't be nearer the real one than the gap without.", "The magnetic orders were compared without spin–orbit coupling, which is strong on Ir, and can change which is lowest.", "r²SCAN can choose the wrong magnetic order, or give one to a crystal that really has none."], "caution": "Some of these results are doubtful; see the notes after them.", "structure": {"cell": {"a": 8.108, "b": 5.215, "c": 8.766, "beta": 96.35}, "sites": [["Cs", "2a", 0, 0, 0], ["Ir", "2c", 0, 0, 0.5], ["P", "4i", 0.3743, 0, 0.6763], ["O", "4i", 0.2412, 0, 0.5339], ["O", "4i", 0.3177, 0, 0.831], ["O", "8j", 0.0113, 0.2616, 0.3426]], "relaxed_in": "r²SCAN", "starting_structure": "a calculated one, made by putting other elements into a structure from the Materials Project or the Crystallography Open Database and relaxing it with the learned potential PET-OMat"}, "values": {"refractive_index_at_long_wavelengths": 2.26, "electronic_permittivity": 5.14, "refractive_index_at_589_nm": 3.0, "refractive_index_at_589_nm_by_polarisation": {"at 10° from b": 4.43, "at 36° from a": 2.12, "at 28° from c": 2.44}, "birefringence_at_long_wavelengths": 0.511, "birefringence_at_589_nm": 2.308, "abbe_number": null, "onset_of_direct_absorption_at_1_per_μm_eV": 1.55, "onset_above_band_gap_eV": 0.02, "onset_of_direct_absorption_at_10_per_μm_eV": 1.59, "direct_absorption_at_589_nm_per_μm": 39, "efficiency_of_an_ideal_solar_cell_0.5_μm_thick_by_direct_absorption_percent": 31.0}, "ground_state": {"method": "r²SCAN", "program": "The DFT code, and the DFT code for spin–orbit coupling, in r²SCAN's locally collinear form", "energy_above_hull_meV_per_atom": 11, "magnetic_order": "antiferromagnetic"}, "notes_on_the_results": {"notes": ["Every transition is moved up by 1.09 eV, which makes the least direct gap 1.55 eV, as in HSE06. That is also its band gap, to within 0.02 eV.", "The transition across r²SCAN's least direct gap is forbidden or nearly so: its Kane energy 2|p|²/m is under 0.01 eV. No transition at that point up to 3.0 eV higher has a mean Kane energy of 1 eV. But absorption is strong just above that gap, so the transition across the least direct gap doesn't describe the edge.", "Some polarisation reaches 1 per μm at 1.55 eV, and at 1.81 eV all of them do, a spread of 0.26 eV. The first polarisation lies at 26° from a and the last perpendicular to the ab plane, 89° apart.", "Up to 9 eV, the mean ε₂, smoothed by 0.1 eV, has 5 peaks, of which the lowest in energy and the most prominent are 9.2 at 2.1 eV, 4.6 at 2.9 eV, 1.6 at 5.8 eV and 2.2 at 8.1 eV.", "Light of 589 nm lies above the direct gap, so the index there is the real part of a complex one, which we haven't tested and which can change fast with the wavelength. The mean index doesn't rise from 656 nm to 486, where it is 2.68 and 1.84, so it has no Abbe number.", "The mean indices, the absorption, its onsets and the efficiency are from n and k averaged over the three principal polarisations, whose permittivities are the eigenvalues of the complex tensor. The electronic permittivity is the mean of those eigenvalues in the static limit, and so needn't be the mean index squared. At 589 nm the three polarisations have indices of 2.20, 2.32 and 4.47, and coefficients 4πk/λ of 13, 3.3 and 99 per μm. The principal polarisations aren't all linear here, so their indices differ from those of linear ones, which give the birefringence. The onsets that are given for single polarisations are for linear ones, which needn't be these. Where the polarisations differ much, a real film or powder can be far from their mean, depending on its grains' size and orientation. Strong transitions at lower photon energies push at least one polarisation's ε₁ near or below zero there. Local fields and those transitions' lifetimes would move and weaken that resonance, so the values at this wavelength are only rough.", "Sunlight (AM1.5G) offers 27.8 mA/cm² above the band gap of 1.53 eV, of which a film 500 nm thick on a mirror, with no reflection at its front, absorbs 27.3. With only the radiative loss of a perfect absorber with that gap, a film's efficiency would be 31.0%. That is as uncertain as the absorption near the edge.", "The shift exceeds the gap that it corrects, so the strength of the absorption near the edge is uncertain. Where that absorption is strong, the index is uncertain too, even at long wavelengths. In a magnet one shift for all transitions is crude, and those within an ion's own shell, which colour many such crystals, are missing. Its magnetic order, with its orbitals, has less symmetry than the given structure, and so adds to any difference between polarisations. Domains, or warmth, would average that part out. If p, d or f levels of Ir form a band edge, spin–orbit coupling mixes them, which can brighten a weak or forbidden transition, though not one that parity forbids, and can shrink the spread between polarisations.", "HSE06 can hold up moments and open a false gap in a compound of a 4d or 5d metal that is really a metal, as many ruthenates and molybdates are.", "The remaining notes are on the crystal's structure and ground state.", "In its magnetic order, a distortion shifts atoms by up to 0.01 Å, which is averaged out in the structure that is given.", "Without a U, the gap in r²SCAN of a compound with moments on an open d shell can be several times too narrow.", "By the formula's charges, its Ir has four 5d electrons, and in an octahedron spin–orbit coupling usually leaves such an ion with no moment (J = 0). So the real crystal may well have no moments on Ir, and no order of them. In our tests K₂OsBr₆ and Ba₂YIrO₆ kept their moments even with the coupling, though both are really non-magnetic (Warzanowski et al., doi:10.1103/PhysRevB.108.125120, 2023; and Hammerath et al., arXiv:1707.06027, 2017).", "The two runs' gaps are 0.25 eV with the coupling and 0.42 eV without it. The gap with the coupling is given as it stands, so its difference from the ground state's own gap includes the change of PAW data. The spins' common axis was held where it started, and another may be lower in energy.", "With spin–orbit coupling, Ir's spin density can point many ways within each atom, and r²SCAN has no unique form for that. The run with it takes the locally collinear form, which follows the spin's direction at each point. The gap and Ir's spin can depend strongly on that choice, and on the code. The projected form, which is the DFT code's default and takes only the spin along one axis, tends to give narrower gaps, and the multicollinear form wider ones. None is known to be the most accurate."]}, "run_times": {"this_property": ["HSE06 single point with band energies (24 atoms, 24 k-points, bands at 6 k-points, spin-polarised): 36 s on 16 vCPUs (AMD EPYC).", "r²SCAN single point with independent-particle optics (24 atoms, 112 k-points, 56-point k-mesh for the optics, 171 bands, k·p interpolation between the k-points, spin-polarised): 2.4 min on 16 vCPUs (Intel Xeon).", "r²SCAN single point with independent-particle optics (24 atoms, 112 k-points, 1 k-point for the optics, 39 empty bands, spin-polarised): 40 s on 16 vCPUs (Intel Xeon).", "Together these used 58 vCPU-minutes."]}}